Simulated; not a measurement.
{"formula": "Mg2Cd3TeS4", "space_group": "I-4m2", "property": "point defect", "of": {"defect": "N on Te's site"}, "method": {"name": "HSE06 supercell at one k-point, with the atoms held where r²SCAN+rVV10 left them after a search in PBEsol, and corrected for its size", "program": "VASP 6.6.1, with our DFT code for the band gap and the permittivities, and pydefect 0.10.1 for the correction", "known_error": "Only two deep acceptors' levels were checked, which were 0.06 and 0.13 eV deeper than measured; it binds localised holes less deeply than our study in r²SCAN, by up to 2 eV in the widest gaps."}, "notes": ["Charges from +1 to −1 were calculated, in a supercell of 90 atoms whose images lie 12.6 Å apart. There, at one mean-value k-point, away from Γ, VASP relaxed ten defect structures with PBEsol, and then, with r²SCAN+rVV10, the best at each charge that the defect held. A relaxation stops, often at its first step in the second functional, once it is predicted to gain under 4 meV more in the first or 8 meV in the second, and that gain is counted. One that runs out of steps may have up to 50 meV left. The size correction (after Kumagai and Oba) uses a static permittivity of 8.2 to 8.3 by axis.", "Only the nearest neighbours are listed, so longer bonds may be left out.", "The remaining notes are on the crystal's structure and ground state.", "The gap in r²SCAN+rVV10 is typically 20 to 30% too narrow, by our tests."], "caution": "Some of these results are doubtful; see the notes after them.", "structure": {"cell": {"a": 4.211, "c": 28.906}, "sites": [["Mg", "4e", 0, 0, 0.4066], ["Cd", "2a", 0, 0, 0], ["Cd", "4e", 0, 0, 0.1875], ["Te", "2c", 0, 0.5, 0.25], ["S", "4f", 0, 0.5, 0.0495], ["S", "4f", 0, 0.5, 0.6375]], "relaxed_in": "r²SCAN+rVV10", "starting_structure": "a calculated one, made by putting other elements into a structure from the Materials Project or the Crystallography Open Database and relaxing it with the learned potential PET-OMat"}, "values": {"host_band_gap_eV": 1.77, "stable_charges": [0, -1], "further_charges_may_be_stable": true, "transition_levels": [{"charges": "0/-1", "above_valence_band_eV": null, "below_conduction_band_eV": null}]}, "ground_state": {"method": "r²SCAN+rVV10", "program": "our DFT code", "energy_above_hull_meV_per_atom": 51, "magnetic_order": "none"}, "notes_on_the_results": {"notes": ["VASP then ran HSE06 on two of the defect's structures and on the perfect cell, with the atoms held. Those are the states that were stable in r²SCAN or might become so, and the hybrid hasn't tested any other charge. The valence-band top is the perfect cell's highest level, moved by r²SCAN's step from its k-point to the true top, and the gap of 1.8 eV is HSE06's by our DFT code. These values leave out spin–orbit coupling, which narrows the ground state's gap by 0.09 eV.", "As the Fermi level rises through the gap, the defect's charge goes from 0 to −1. (0/−1) isn't settled: at a charge of 0, the study in r²SCAN, with self-interaction taken out, traps its hole, and the hybrid binds it less than that study does, and by under 0.6 eV if at all, on a structure from that study. It isn't known whether the defect can turn positive.", "Counting from the valence-band top, the study from r²SCAN+rVV10's energies, in the same gap, has (0/−1) at 0.30 eV. That study's energy at a charge of 0 isn't plain r²SCAN's, whose self-interaction tends to spread a carrier. The trapped hole's energy is taken from its orbital, as calculated in the same structure without that carrier.", "At a charge of −1, it has 4 Cd at 2.18 Å, where Te had 4 Cd at 2.77 Å.", "With self-interaction taken out, the study in r²SCAN traps a hole 0.30 eV from the valence-band top, at a charge of 0. Methods can differ by half an eV or more on such a carrier, even on one structure.", "These further numbers aren't settled. A state at a charge of 0 isn't counted, since a carrier is bound less than in r²SCAN with its self-interaction taken out. If it is counted, then by HSE06's own states, at 0 and −1, (0/−1) lies 0.10 eV above the valence-band top.", "No starting structure put a second hole into the first one's distortion, so a state with two may lie lower than any here, which would deepen its level or add one."]}, "run_times": {"this_property": ["Our DFT code, r²SCAN single point, 2 runs (10 atoms): 8 s (49 k-points) and 33 s (243 k-points) on 4 vCPUs (Intel Xeon).", "Our DFT code, r²SCAN single point with band energies, 2 runs (10 atoms, 49 k-points): 5 s (bands at 8 k-points) and 15 s (bands at 34 k-points) on 4 vCPUs (AMD EPYC).", "Our DFT code, HSE06 single point with band energies (10 atoms, 81 k-points, bands at 1 k-point): 97 s on 16 vCPUs (AMD EPYC).", "Our DFT code, r²SCAN single point with band energies (10 atoms, 81 k-points, bands at 4 k-points): 11 s on 4 vCPUs (AMD EPYC).", "Our DFT code, r²SCAN DFPT Γ-point phonons, permittivity and Born charges with their ground state (10 atoms, 81 k-points, 200-point k-mesh for the density and further k-points of its own for the field's response): 67 s on 16 vCPUs (AMD EPYC).", "pydefect, finite-size charge corrections, 14 runs: 2 to 5 s each on 4 vCPUs (AMD EPYC), summing to 43 s.", "Its runs, timed or not, include those on the perfect crystal, and the semilocal search for the defect's structures."]}}